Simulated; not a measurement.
{"material": "amorphous SiO₂/largely crystalline HfO₂ with an oxide layer of 75% Po and 25% Ra", "family": "dipole layers between amorphous silica and largely crystalline hafnia", "design": {"dopant": "Ra", "codopant": "Po", "share": 75}, "added_cations_1e14_per_cm2": {"Po": 5.44, "Ra": 1.81}, "method": "Learned potentials made this structure. NEP89 quenched the two films, and PET-MAD relaxed them, and then, with every mass set to 25 u, melted the middle of the stack at 5000 K, held it at 3200 K for 4.5 ps, cooled it to 1400 K in 9 ps and then to 100 K, and relaxed it. r²SCAN at 500 eV (PAW, Γ point, dipole correction) then relaxed it for up to 12 steps, towards 0.12 eV/Å. Atoms tagged 0 stayed where the potentials put them, and those tagged 2 moved as one body. The undoped stacks' and crystalline oxides' values were calculated beforehand in the DFT code, with the same PAW files. A threshold shift is the vacuum step of a blank, which is the same stack with a layer of HfO₂, less this stack's.", "check_against_measurements": "This method missed its check: for six elements, differences between mean shifts were 0.32 V off, where 0.25 was allowed and predicting no change gives 0.44. That supports a large change's direction, and not its size. The other quantities are unchecked. No measured shift was compared for Po. No measured shift was compared for Ra.", "limits": "There is no silicon channel, gate metal or fixed charge, and the layer was put at the interface by hand. The potentials have no explicit long-range electrostatics. PET-MAD's energies favour large dipoles more than r²SCAN's do, so it probably exaggerates differences between layers. The slab's free faces can set its gap. The melt's height is fixed by an assumed volume for each oxide, which the added thickness mostly repeats.", "note": "This is one small glass. Its step scatters from glass to glass by 0.6 to 1.2 V, depending on the layer, so only the mean of many is a prediction. A state's shares are as the DFT code divides it among the atoms, and another division would give other shares.", "zero_of_the_shifts": "The blank only adds HfO₂ to HfO₂, which should shift nothing, yet its vacuum step lies 0.26 ± 0.05 V from that of the stack with no layer, for an unknown cause. So the zero of these shifts is unsure by about that much, and those from the blank were mostly more negative than the measured ones.", "threshold_shift_of_all_cells_V": {"mean": -1.266, "standard_error": 0.074, "cells": 126, "mean_from_the_stack_with_no_layer": -0.997}, "r2SCAN": {"vacuum_step_hafnia_less_silica_eV": -0.371, "slab_gap_eV": 2.612, "highest_filled_state_shares": {"Si": 0.0, "O": 0.96, "Hf": 0.04, "Po": 0.0, "Ra": 0.0}, "lowest_empty_state_shares": {"Si": 0.01, "O": 0.46, "Hf": 0.03, "Po": 0.49, "Ra": 0.0}, "threshold_shift_V": -1.561, "largest_force_left_eV_per_angstrom": 0.166, "dopants": {"Po": {"effective_coordination_number": 3.65, "oxygen_bond_angstrom": 2.061, "share_of_its_oxygens_on_Si": 0.35, "share_of_its_oxygens_on_Hf": 0.5}, "Ra": {"effective_coordination_number": 7.32, "oxygen_bond_angstrom": 2.845, "share_of_its_oxygens_on_Si": 0.13, "share_of_its_oxygens_on_Hf": 1.0}}, "Si_O_Si_bridges": 39, "oxygens_on_one_Si": 18, "O_O_bonds": 0}, "structure_from_the_learned_potentials": {"cell_angstrom": [10.5, 10.5, 30.0], "elements": "Si O O O O Si Si O O O Si O Si O O Si Si O Si Si O O O O O O O Si O O Si O O O O O O O Si O Si Si O O Si O Si O O O O Si O O O O Si O O O Si O O Si O O Si O O Si Si Si O Hf Hf O O O O O O O O Hf O Hf O O O O O Hf O Hf O Hf O O O O O Hf Hf O O Hf Hf O O O O O Hf Hf O O O O Hf Hf O O O O Hf Hf O O O O Hf Hf O O Hf Hf O Hf Hf O O O Hf O O Po O Po O O O Po Po O O O O O O Ra O Po O Po Ra O", "tags": "0000010110110111001010101011001011000011011001010110110111100001101001002212221211111122212121211221211122121112221111221221121112222221122122111111111111111111111111", "positions_angstrom": [[2.89, 8.423, 5.899], [7.888, 6.806, 6.247], [8.286, 2.009, 7.225], [9.665, 8.575, 5.751], [4.387, 8.602, 5.323], [9.189, 4.03, 12.377], [6.776, 9.222, 8.78], [4.08, 3.334, 9.909], [9.999, 5.318, 13.012], [8.072, 8.752, 7.916], [3.24, 10.493, 10.963], [9.097, 4.265, 10.757], [1.938, 3.24, 6.966], [7.162, 10.457, 9.755], [2.389, 4.383, 13.783], [8.467, 5.589, 10.015], [1.843, 8.073, 8.44], [3.144, 2.26, 6.486], [8.904, 0.127, 16.243], [1.388, 6.0, 6.44], [4.674, 10.455, 10.254], [4.971, 0.527, 5.734], [3.193, 9.123, 11.863], [1.742, 9.541, 5.541], [6.824, 5.618, 10.334], [8.966, 5.626, 8.435], [9.007, 6.874, 10.808], [5.842, 4.772, 16.313], [0.643, 9.047, 7.899], [0.4, 2.81, 6.662], [0.714, 1.11, 10.094], [2.182, 4.626, 6.203], [4.337, 6.903, 10.583], [8.763, 0.668, 14.694], [7.006, 9.18, 5.488], [5.868, 2.868, 6.178], [1.496, 6.551, 7.972], [10.315, 5.756, 6.143], [3.052, 7.615, 11.268], [6.408, 8.053, 9.768], [8.16, 8.385, 6.322], [6.089, 0.496, 10.872], [8.026, 1.034, 17.266], [10.125, 0.452, 6.271], [8.85, 5.644, 6.812], [2.075, 0.155, 9.845], [0.329, 9.528, 6.361], [1.964, 7.899, 10.05], [4.987, 1.571, 8.237], [3.729, 8.986, 18.542], [2.669, 6.697, 12.547], [9.874, 1.693, 7.243], [6.154, 2.105, 10.68], [6.05, 0.105, 12.451], [2.157, 7.042, 5.463], [10.493, 0.52, 16.381], [5.961, 6.919, 10.788], [2.3, 4.743, 11.058], [10.35, 0.38, 11.223], [5.635, 9.435, 7.653], [4.702, 1.822, 6.645], [6.578, 3.609, 8.539], [3.113, 8.473, 7.516], [3.008, 5.075, 12.485], [1.393, 2.45, 10.669], [1.97, 3.516, 8.551], [2.468, 3.496, 10.061], [10.328, 1.296, 8.728], [8.047, 4.34, 6.348], [5.45, 2.711, 9.335], [7.188, 3.207, 7.07], [5.518, 9.542, 6.04], [3.451, 2.097, 22.849], [10.45, 0.627, 24.242], [2.787, 3.814, 15.663], [6.946, 2.096, 22.854], [5.196, 4.584, 24.619], [5.202, 7.025, 24.67], [9.486, 3.346, 15.872], [5.202, 9.834, 24.615], [3.18, 1.199, 12.064], [0.28, 8.291, 12.622], [9.342, 3.945, 18.494], [10.266, 4.197, 20.398], [8.309, 9.427, 12.022], [10.141, 0.007, 20.589], [10.448, 4.625, 22.662], [10.445, 7.348, 22.857], [10.456, 9.876, 22.658], [9.021, 8.648, 20.997], [1.703, 9.831, 24.613], [5.909, 3.991, 13.679], [3.448, 4.625, 22.663], [3.441, 2.251, 20.484], [10.448, 2.099, 22.856], [6.8, 2.003, 20.592], [1.689, 8.322, 20.946], [3.449, 7.346, 22.859], [8.696, 4.584, 24.617], [5.818, 5.576, 14.882], [6.953, 7.344, 22.85], [3.382, 9.315, 20.531], [10.326, 1.988, 14.731], [6.74, 2.9, 18.875], [1.703, 1.772, 24.665], [3.451, 0.626, 24.24], [7.955, 3.02, 17.314], [8.695, 7.029, 24.677], [4.324, 4.558, 16.769], [4.465, 2.644, 14.419], [0.058, 9.403, 19.052], [3.455, 9.871, 22.658], [6.949, 5.878, 24.246], [8.697, 3.214, 23.144], [6.56, 3.373, 15.809], [1.986, 1.749, 14.751], [4.599, 4.747, 12.435], [0.101, 1.716, 19.331], [6.948, 0.629, 24.244], [8.698, 8.464, 23.142], [8.282, 0.66, 20.413], [1.696, 4.581, 24.618], [8.703, 9.837, 24.61], [5.089, 8.361, 20.988], [7.965, 7.177, 16.705], [1.698, 8.462, 23.141], [5.964, 7.869, 16.981], [9.285, 5.902, 20.709], [3.156, 2.405, 18.581], [5.196, 1.777, 24.672], [5.198, 3.216, 23.144], [5.202, 8.462, 23.143], [1.692, 7.023, 24.671], [6.949, 9.874, 22.661], [10.444, 5.877, 24.247], [0.221, 4.801, 17.207], [1.68, 3.324, 21.002], [1.7, 3.214, 23.142], [3.446, 5.876, 24.249], [8.578, 3.241, 21.057], [8.697, 1.777, 24.671], [6.95, 4.622, 22.662], [10.226, 7.457, 19.833], [6.952, 5.364, 17.333], [3.918, 9.55, 15.65], [3.652, 0.819, 14.024], [8.418, 7.436, 14.37], [1.53, 1.141, 18.05], [8.617, 7.345, 18.518], [8.429, 9.118, 16.45], [5.083, 0.794, 20.398], [9.875, 8.796, 10.891], [7.056, 8.884, 13.431], [6.196, 7.382, 12.342], [0.691, 5.695, 18.979], [2.261, 0.534, 20.357], [1.787, 5.436, 16.118], [5.178, 3.303, 21.055], [9.606, 6.127, 16.187], [6.801, 9.451, 19.184], [9.985, 2.755, 12.948], [3.949, 7.972, 16.809], [1.318, 2.993, 16.877], [10.397, 6.891, 14.133], [6.595, 5.676, 20.316], [7.662, 3.963, 12.917]]}, "structure_after_r2SCAN": {"cell_angstrom": [10.5, 10.5, 30.0], "elements": "Si O O O O Si Si O O O Si O Si O O Si Si O Si Si O O O O O O O Si O O Si O O O O O O O Si O Si Si O O Si O Si O O O O Si O O O O Si O O O Si O O Si O O Si O O Si Si Si O Hf Hf O O O O O O O O Hf O Hf O O O O O Hf O Hf O Hf O O O O O Hf Hf O O Hf Hf O O O O O Hf Hf O O O O Hf Hf O O O O Hf Hf O O O O Hf Hf O O Hf Hf O Hf Hf O O O Hf O O Po O Po O O O Po Po O O O O O O Ra O Po O Po Ra O", "tags": "0000010110110111001010101011001011000011011001010110110111100001101001002212221211111122212121211221211122121112221111221221121112222221122122111111111111111111111111", "positions_angstrom": [[2.89, 8.423, 5.899], [7.888, 6.806, 6.247], [8.286, 2.009, 7.225], [9.665, 8.575, 5.751], [4.387, 8.602, 5.323], [9.142, 3.963, 12.365], [6.776, 9.222, 8.78], [4.083, 3.345, 9.9], [10.032, 5.205, 12.989], [8.072, 8.752, 7.916], [3.285, 10.516, 10.894], [9.045, 4.216, 10.744], [1.938, 3.24, 6.966], [7.195, 10.465, 9.732], [2.362, 4.372, 13.694], [8.455, 5.566, 10.017], [1.843, 8.073, 8.44], [3.144, 2.26, 6.486], [8.779, -0.008, 16.121], [1.388, 6.0, 6.44], [4.732, 10.407, 10.219], [4.971, 0.527, 5.734], [3.183, 9.161, 11.82], [1.742, 9.541, 5.541], [6.812, 5.631, 10.341], [8.966, 5.626, 8.435], [9.038, 6.831, 10.798], [5.668, 4.728, 16.289], [0.643, 9.047, 7.899], [0.4, 2.81, 6.662], [0.757, 1.099, 10.064], [2.182, 4.626, 6.203], [4.331, 6.944, 10.542], [8.648, 0.571, 14.581], [7.006, 9.18, 5.488], [5.868, 2.868, 6.178], [1.496, 6.551, 7.972], [10.315, 5.756, 6.143], [3.056, 7.644, 11.255], [6.441, 8.052, 9.77], [8.16, 8.385, 6.322], [6.124, 0.49, 10.858], [7.858, 0.848, 17.146], [10.125, 0.452, 6.271], [8.85, 5.644, 6.812], [2.151, 0.209, 9.747], [0.329, 9.528, 6.361], [1.949, 7.916, 10.047], [4.987, 1.571, 8.237], [3.482, 8.904, 18.393], [2.688, 6.721, 12.529], [9.874, 1.693, 7.243], [6.144, 2.1, 10.67], [6.095, 0.106, 12.429], [2.157, 7.042, 5.463], [10.356, 0.408, 16.298], [5.951, 6.937, 10.793], [2.301, 4.781, 11.006], [10.482, 0.287, 11.191], [5.635, 9.435, 7.653], [4.702, 1.822, 6.645], [6.578, 3.609, 8.539], [3.113, 8.473, 7.516], [3.009, 5.1, 12.437], [1.387, 2.457, 10.665], [1.97, 3.516, 8.551], [2.468, 3.5, 10.057], [10.328, 1.296, 8.728], [8.047, 4.34, 6.348], [5.448, 2.714, 9.331], [7.188, 3.207, 7.07], [5.518, 9.542, 6.04], [3.17, 1.975, 22.736], [10.17, 0.504, 24.129], [2.615, 3.768, 15.578], [6.666, 1.974, 22.74], [4.915, 4.462, 24.505], [4.921, 6.903, 24.556], [9.246, 3.233, 15.791], [4.922, 9.711, 24.502], [3.259, 1.227, 11.974], [0.278, 8.21, 12.631], [9.103, 3.844, 18.386], [10.019, 4.079, 20.311], [8.325, 9.398, 11.968], [9.856, -0.102, 20.495], [10.167, 4.502, 22.548], [10.164, 7.226, 22.743], [10.175, 9.753, 22.544], [8.805, 8.549, 20.84], [1.422, 9.708, 24.5], [5.854, 3.969, 13.663], [3.167, 4.503, 22.55], [3.197, 2.173, 20.38], [10.168, 1.977, 22.742], [6.523, 1.884, 20.496], [1.432, 8.189, 20.807], [3.168, 7.223, 22.746], [8.416, 4.462, 24.504], [5.717, 5.554, 14.867], [6.672, 7.221, 22.737], [3.143, 9.201, 20.42], [10.227, 1.917, 14.722], [6.491, 2.769, 18.757], [1.422, 1.65, 24.552], [3.171, 0.504, 24.127], [7.755, 2.824, 17.266], [8.414, 6.906, 24.563], [4.129, 4.519, 16.681], [4.387, 2.614, 14.331], [-0.129, 9.358, 18.926], [3.174, 9.748, 22.545], [6.668, 5.756, 24.132], [8.416, 3.092, 23.031], [6.392, 3.334, 15.787], [1.886, 1.686, 14.596], [4.598, 4.776, 12.39], [-0.176, 1.63, 19.223], [6.667, 0.506, 24.131], [8.418, 8.342, 23.028], [8.022, 0.572, 20.283], [1.416, 4.458, 24.504], [8.422, 9.715, 24.496], [4.796, 8.218, 20.875], [7.785, 7.061, 16.584], [1.417, 8.339, 23.028], [5.804, 7.928, 16.752], [9.11, 5.822, 20.582], [2.874, 2.317, 18.467], [4.916, 1.655, 24.558], [4.917, 3.094, 23.03], [4.921, 8.34, 23.029], [1.412, 6.9, 24.558], [6.669, 9.752, 22.547], [10.163, 5.754, 24.134], [0.007, 4.652, 17.103], [1.414, 3.199, 20.885], [1.419, 3.092, 23.028], [3.165, 5.754, 24.136], [8.306, 3.153, 20.932], [8.416, 1.654, 24.558], [6.669, 4.499, 22.549], [10.056, 7.355, 19.723], [6.701, 5.365, 17.338], [3.652, 9.508, 15.509], [3.569, 0.81, 13.946], [8.325, 7.291, 14.163], [1.304, 0.967, 18.07], [8.471, 7.266, 18.353], [8.348, 8.962, 16.187], [4.79, 0.68, 20.286], [9.903, 8.74, 10.926], [7.099, 8.903, 13.408], [6.152, 7.451, 12.33], [0.491, 5.566, 18.845], [1.995, 0.428, 20.189], [1.545, 5.368, 15.97], [4.91, 3.191, 20.93], [9.405, 5.98, 16.044], [6.589, 9.243, 19.171], [9.889, 2.652, 12.912], [3.803, 7.938, 16.661], [1.094, 2.886, 16.658], [10.31, 6.769, 14.131], [6.455, 5.556, 20.2], [7.621, 3.975, 12.924]]}, "run_times": ["melt and quench of 2 cells with the learned potential PET-MAD, 64 runs (166 atoms): 2,063 to 6,003 s each on 4 vCPUs (AMD EPYC, Intel Xeon).", "r²SCAN relaxation, 128 runs (166 atoms): 557 to 3,109 s each on 16 vCPUs (AMD EPYC, Intel Xeon).", "HSE06 single point, 4 runs (166 atoms): 847 to 1,569 s each on 16 vCPUs (AMD EPYC, Intel Xeon)."]}